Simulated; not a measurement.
{"formula": "Cs2NpCl4F2", "space_group": "I4/mmm", "property": "electric field gradients and quadrupole couplings", "method": {"name": "r²SCAN+U (U = 1 eV on Np)", "program": "dft", "known_error": "In our tests on 74 crystals, none a known magnet or with a U, 83 quadrupole couplings lay typically 10% from the measured ones, but small ones can be far off, and in four salts with nearly degenerate d orbitals Fe's Mössbauer splittings were mostly 1.6 to 3 times too large."}, "notes": ["The gradients are for atoms at rest. Vzz is the tensor's principal value of largest size. A coupling is the size of eQVzz/h, for the isotope's tabulated quadrupole moment Q (Stone, IAEA, INDC(NDS)-0833, 2021).", "Spin–orbit coupling is left out, which can move the gradients at and beside Np. In our tests it moved some heavy elements' by next to nothing, and Bi's in Bi₂Se₃ by over half.", "The gradients are those of the magnetic state, whose order, uneven filling of the orbitals or slight distortion can give a site a gradient or an asymmetry that the structure's symmetry forbids. Where it makes a site's atoms differ, the largest is given. An NQR line leaves out the hyperfine field of that order, which would split it.", "The remaining notes are on the crystal's structure and ground state.", "The ground state's moments on neptunium are the spins alone, without the orbital moments that spin–orbit coupling brings. The real moments on neptunium, and their order, may be quite different, or they may vanish.", "With spin–orbit coupling a gap in r²SCAN+U is usually too narrow, so it needn't be nearer the real one than the gap without.", "r²SCAN+U can choose the wrong magnetic order, or give one to a crystal that really has none."], "caution": "The crystal's structure or ground state is in some doubt; see the notes after the results.", "structure": {"cell": {"a": 7.624, "c": 9.949}, "sites": [["Cs", "4d", 0, 0.5, 0.25], ["Np", "2a", 0, 0, 0], ["Cl", "8h", 0.2463, 0.2463, 0], ["F", "4e", 0, 0, 0.2096]], "relaxed_in": "r²SCAN+U (U = 1 eV on Np)", "starting_structure": "a calculated one, made by putting other elements into a structure from the Materials Project or the Crystallography Open Database and relaxing it with the learned potential PET-OMat"}, "values": {"sites": {"Cs": {"Vzz_1e21_V_per_m2": -2.14, "asymmetry": 0.0, "isotope": "133Cs", "quadrupole_coupling_size_MHz": 0.178, "highest_NQR_line_MHz": 0.038}, "Np": {"Vzz_1e21_V_per_m2": null}, "Cl": {"Vzz_1e21_V_per_m2": 3.07, "asymmetry": 0.32, "Vzz_axis": "at right angles to c (towards a neighbouring Np)", "isotope": "35Cl", "quadrupole_coupling_size_MHz": 6.06, "highest_NQR_line_MHz": 3.08}, "F": {"Vzz_1e21_V_per_m2": 2.41, "asymmetry": 0.0}}}, "ground_state": {"method": "r²SCAN+U", "program": "dft", "energy_above_hull_meV_per_atom": 38, "magnetic_order": "ferromagnetic", "kind_of_order_is_decided_in_this_method": false}, "notes_on_the_results": {"notes": ["In 10²¹ V/m², Vzz comes out as −37.8 (asymmetry 0.00) at Np. That isn't given as a value, since the f shell may be partly filled, and this calculation can't be relied on for which of its orbitals are filled.", "By Löwdin's projections, Cl's p orbital along the axis of Vzz holds 1.75 electrons, and the two across it 1.82 each on average. These counts move charge from anions to cations, so they compare only between sites with like neighbours, and to about 0.03 electron. In our tests an imbalance of under 0.2 electron followed the gradient poorly.", "The remaining notes are on the crystal's structure and ground state.", "The magnetic order is undecided, since the lowest states are too close to rank with confidence. The spins lie 7.3 Å or more apart and hardly couple, so they would be paramagnetic at all but the lowest temperatures.", "The electrons with a U may settle in several states, and this is the lowest that a search found in this cell."]}, "run_times": {"this_property": ["r²SCAN+U single point with electric field gradients (9 atoms, 128 k-points, spin-polarised): 38 s on 4 vCPUs (Intel Xeon).", "r²SCAN+U single point (9 atoms, 128 k-points, spin-polarised): 80 s on 4 vCPUs (Intel Xeon).", "Together these used 7.9 vCPU-minutes."]}}